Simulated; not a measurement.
{"title": "SiH₃* → SiH₃(g), at a surface C atom on otherwise H-covered 4H-SiC(000-1)", "sort": "desorption of a radical", "process": "epitaxy on 4H-SiC from the vapour, or its doping, pretreatment or contamination", "equation": "SiH₃* → SiH₃(g)", "surface": "H-covered 4H-SiC(000-1): the face that ends in C. Each dangling bond bears H, except at the reacting site. The site is two neighbouring top atoms (C and C), of which the first bears SiH₃ and the second H. The step takes place at the first of those two atoms. In the equation, * marks a group on the surface.", "series": [{"series": "desorption of a radical, as the reaction changes (crystal: 4H-SiC; face: (000-1); cover of the other sites: H; other atom's group: H; at a surface C atom)", "what_changes": "the reaction", "here": "SiH₃* → SiH₃(g)"}, {"series": "desorption of a radical, as the face changes (reaction: SiH₃* → SiH₃(g); crystal: 4H-SiC; cover of the other sites: H; other atom's group: H)", "what_changes": "the face", "here": "(000-1), at a surface C atom"}], "method": {"slab": "The slab has 8 atomic layers, and was built at the bulk's r²SCAN+rVV10 lattice constants. Its lowest two layers are held, as is the underside's ending of H. The top's reconstruction and cover were chosen, and weren't tested against others. For this record DFT relaxed all but the 36 held atoms of the slab's 123 (Si₄₉C₄₈H₂₆), in a periodic cell of 10.65 by 10.65 Å at 120° (0.98 nm²) that is 25 Å high.", "dft": "Plane-wave PAW DFT in our DFT code, with a cutoff of 510 eV (around which the plane waves fade out), a 2×2 mesh of k-points shifted from Γ by 0.5 and 0.5 of a step, Gaussian smearing of 0.02 eV and a dipole correction. Each gas is one molecule in a box, at the same cutoff. Structures were converged on r²SCAN+rVV10's own forces, to 0.03 eV/Å unless a doubt says otherwise, by our optimiser, in which a learned potential only chooses the next point. Each energy is then a single point with a search for lower electronic states, magnetic ones included. The values in HSE06-D3(BJ), rev-vdW-DF2, RPBE and ωB97M-V are such single points on r²SCAN+rVV10's structures, and not those methods' own minima or saddles. RPBE has no dispersion term, so can put a state that dispersion binds, as it does a large adsorbed molecule, far too high.", "search": "Where a state's sites or forms were searched, that was done with the potential PET-MAD (PET-MAD-S 1.6, learned from r²SCAN without spin), with D3(BJ) added. DFT relaxed the lowest few, and its lowest is given, passing over any that were seen to have split or swapped atoms. A lower form may exist."}, "known_errors": ["Too few measurements were found to check this sort of step. Against the measured barrier to methyl's desorption from GaAs(001), whose face and coverage needn't be ours, r²SCAN+rVV10 was 0.37 eV too low (19% of its size). On the same structures the error was 0.26 eV (13%) in HSE06-D3(BJ), 0.36 eV (18%) in rev-vdW-DF2, 0.74 eV (38%) in RPBE.", "On our structures, mostly of non-metals, VASP's single points repeated 133 of r²SCAN+rVV10's barriers to 0.008 eV on average (1% of their mean size), and 159 reaction energies to 0.012 eV (1%). A finer k-mesh moved such values by under 0.01 eV on average (under 1%), and by 0.17 eV at most.", "Energies are electronic ones, extrapolated to no smearing, with no zero-point, thermal or entropy terms and no spin–orbit coupling. They hold for this slab and coverage, and the slab's size wasn't varied for this case."], "values": [{"quantity": "desorption energy", "definition": "The energy that it takes to break the C–Si bond and carry the radical to the gas, with the surface relaxed before and after. No path between the two was calculated.", "eV": {"r²SCAN+rVV10": 3.92, "HSE06-D3(BJ)": 4.24, "rev-vdW-DF2": 3.97, "RPBE": 3.29, "ωB97M-V": 4.4}, "agreement": "The slab's 4 methods with dispersion agree on the sign, and span 0.48 eV, or 12% of r²SCAN+rVV10's value. RPBE, without dispersion, has the same sign as r²SCAN+rVV10."}], "states": {"about": "All of these are r²SCAN+rVV10's, unless a key names another method. An atom's number is its place in the cell, and a bonded neighbour is any atom within about 1.3 times the sum of the covalent radii, which at a saddle can be a mere contact. Atoms' moments are Hirshfeld's. A slab's gap and edges are those of the whole thin slab at its k-points, surface states and underside included, so they aren't the material's own. Those points omit Γ, so they can overstate even the slab's gap, and serve only to compare states. Where a molecule has no bound empty level, its LUMO is a state of its box. The dipole is the whole cell's, and is positive where its positive end is on top.", "each": [{"state": "the surface before", "formula": "Si₄₉C₄₈H₂₆", "forms_relaxed_by_dft": 2, "bonded_neighbours_Å": {"C6": "Si120 1.86, Si20 1.89, Si17 1.89, Si16 1.89", "Si120": "H121 1.49, H122 1.49, H123 1.49, C6 1.86"}, "bader_charges_e": {"C6": -2.89, "Si120": 2.8}, "gap_eV": {"r²SCAN+rVV10": 3.24, "HSE06-D3(BJ)": 3.81}, "band_edges_from_the_vacuum_eV": {"r²SCAN+rVV10": {"highest_filled": -4.55, "lowest_empty": -1.31}, "HSE06-D3(BJ)": {"highest_filled": -4.92, "lowest_empty": -1.11}}, "dipole_e_Å": 0.91, "positions_Å": "C6 3.55 3.07 15.70; Si16 4.44 1.54 15.05; Si17 1.77 3.07 15.05; Si20 4.44 4.61 15.05; Si120 3.55 3.07 17.56; H121 2.92 4.30 18.13; H122 2.81 1.92 18.13; H123 4.93 3.01 18.13"}, {"state": "the surface after", "formula": "Si₄₈C₄₈H₂₃", "forms_relaxed_by_dft": 2, "bonded_neighbours_Å": {"C6": "Si16 1.84, Si17 1.84, Si20 1.84"}, "bader_charges_e": {"C6": -2.32}, "moments_muB": {"cell": 1.0, "C6": 0.59}, "gap_eV": {"r²SCAN+rVV10": 1.29, "HSE06-D3(BJ)": 1.94}, "band_edges_from_the_vacuum_eV": {"r²SCAN+rVV10": {"highest_filled": -4.27, "lowest_empty": -2.98}, "HSE06-D3(BJ)": {"highest_filled": -4.63, "lowest_empty": -2.7}}, "dipole_e_Å": 1.06, "positions_Å": "C6 3.55 3.08 15.49; Si16 4.44 1.53 15.05; Si17 1.76 3.07 15.05; Si20 4.44 4.62 15.05"}, {"state": "SiH₃ in the gas", "formula": "SiH₃", "bonded_neighbours_Å": {"Si1": "H4 1.48, H2 1.48, H3 1.48"}, "bader_charges_e": {"Si1": 2.07}, "moments_muB": {"molecule": 1.0, "Si1": 0.86}, "homo_lumo_gap_eV": {"r²SCAN+rVV10": 2.72, "HSE06-D3(BJ)": 3.07}}]}, "run_times": ["relaxations with the learned potential PET-MAD and D3(BJ), 2 runs (119 to 123 atoms): 24 to 30 s each on 8 vCPUs (Intel Xeon).", "r²SCAN+rVV10 relaxation in our DFT code, with the learned potential PET-MAD choosing the steps, 4 runs (119 to 123 atoms): 32 to 180 s each on 16 vCPUs (AMD EPYC).", "r²SCAN+rVV10 single point in our DFT code, with a search for lower electronic states, 4 runs (119 to 123 atoms): 76 to 224 s each on 16 vCPUs (AMD EPYC, Intel Xeon).", "rev-vdW-DF2 single point in our DFT code, with a search for lower electronic states, 2 runs (119 to 123 atoms): 53 to 181 s each on 16 vCPUs (AMD EPYC, Intel Xeon).", "RPBE single point in our DFT code, with a search for lower electronic states, 2 runs (119 to 123 atoms): 49 to 74 s each on 16 vCPUs (AMD EPYC, Intel Xeon).", "HSE06-D3(BJ) single point in our DFT code, with a search for lower electronic states (123 atoms): 614 s on 16 vCPUs (Intel Xeon).", "ωB97M-V single point in our DFT code, with a search for lower electronic states (123 atoms): 1,645 s on 16 vCPUs (AMD EPYC).", "HSE06-D3(BJ) single point in our DFT code, with a search for lower electronic states (119 atoms): 13 s on one H200.", "ωB97M-V single point in our DFT code, with a search for lower electronic states (119 atoms): 35 s on one H200.", "r²SCAN+rVV10 relaxation of a molecule in our DFT code, with the learned potential PET-MAD choosing the steps (4 atoms): 36 s on 8 vCPUs (AMD EPYC).", "r²SCAN+rVV10 single point of a molecule in our DFT code, with a search for lower electronic states (4 atoms): 18 s on 8 vCPUs (AMD EPYC).", "rev-vdW-DF2 single point of a molecule in our DFT code, with a search for lower electronic states (4 atoms): 13 s on 8 vCPUs (AMD EPYC).", "RPBE single point of a molecule in our DFT code, with a search for lower electronic states (4 atoms): 8 s on 8 vCPUs (AMD EPYC).", "HSE06-D3(BJ) single point of a molecule in our DFT code, with a search for lower electronic states (4 atoms): 10 s on 8 vCPUs (AMD EPYC).", "ωB97M-V single point of a molecule in our DFT code, with a search for lower electronic states (4 atoms): 64 s on 8 vCPUs (AMD EPYC)."]}